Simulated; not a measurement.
{"formula": "CsCuScF6", "space_group": "Imma", "property": "electric field gradients and quadrupole couplings", "method": {"name": "r²SCAN+U (U = 3 eV on Cu)", "program": "dft", "known_error": "In our tests on 74 crystals, none a known magnet or with a U, 83 quadrupole couplings lay typically 10% from the measured ones, but small ones can be far off, and in four salts with nearly degenerate d orbitals Fe's Mössbauer splittings were mostly 1.6 to 3 times too large."}, "notes": ["The gradients are for atoms at rest. Vzz is the tensor's principal value of largest size. A coupling is the size of eQVzz/h, for the isotope's tabulated quadrupole moment Q (Stone, IAEA, INDC(NDS)-0833, 2021). A site's number counts its element's sites in the structure's order.", "The gradients are those of the magnetic state, whose order, uneven filling of the orbitals or slight distortion can give a site a gradient or an asymmetry that the structure's symmetry forbids. Where it makes a site's atoms differ, the largest is given. An NQR line leaves out the hyperfine field of that order, which would split it.", "The remaining notes are on the crystal's structure and ground state.", "In our tests on five chlorides and bromides, the gap in r²SCAN with a U was up to 1.5 eV too narrow. We have tested no fluoride, whose gap may be several eV too narrow.", "r²SCAN+U can choose the wrong magnetic order, or give one to a crystal that really has none."], "caution": "The crystal's structure or ground state is in some doubt; see the notes after the results.", "values": {"sites": {"Cs": {"Vzz_1e21_V_per_m2": 2.39, "asymmetry": 0.49, "isotope": "133Cs", "quadrupole_coupling_size_MHz": 0.199, "highest_NQR_line_MHz": 0.041}, "Cu": {"Vzz_1e21_V_per_m2": 29.6, "asymmetry": 0.04, "Vzz_axis": "towards a neighbouring F", "isotope": "63Cu", "quadrupole_coupling_size_MHz": 157, "highest_NQR_line_MHz": 78.7}, "Sc": {"Vzz_1e21_V_per_m2": 2.96, "asymmetry": 0.45, "isotope": "45Sc", "quadrupole_coupling_size_MHz": 15.8, "highest_NQR_line_MHz": 3.31}, "F1": {"Vzz_1e21_V_per_m2": 12.9, "asymmetry": 0.36}, "F2": {"Vzz_1e21_V_per_m2": 3.9, "asymmetry": 0.29}, "F3": {"Vzz_1e21_V_per_m2": 4.64, "asymmetry": 0.4}}}, "structure": {"cell": {"a": 7.162, "b": 7.696, "c": 10.827}, "sites": [["Cs", "4e", 0, 0.25, 0.6004], ["Cu", "4c", 0.25, 0.25, 0.25], ["Sc", "4a", 0, 0, 0], ["F", "4e", 0, 0.25, 0.3063], ["F", "4e", 0, 0.25, 0.935], ["F", "16j", 0.2022, 0.0556, 0.1204]], "relaxed_in": "r²SCAN+U (U = 3 eV on Cu)", "starting_structure": "a calculated one from the Materials Project"}, "ground_state": {"method": "r²SCAN+U", "program": "dft", "energy_above_hull_meV_per_atom": 0, "magnetic_order": "antiferromagnetic"}, "notes_on_the_results": {"notes": ["Among the atoms of Cu, Vzz lies along 2 different directions.", "By Löwdin's projections, Cu's d orbitals hold 9.13 electrons, and dxy + dx²−y² − (dxz + dyz)/2 − dz² is +0.82, with z along the axis of Vzz. These counts move charge from anions to cations, so they compare only between sites with like neighbours, and to about 0.03 electron. A positive imbalance makes Vzz more positive, but uneven p orbitals, which aren't counted, often outweigh it.", "The remaining notes are on the crystal's structure and ground state.", "The electrons with a U may settle in several states, and this is the lowest that a search found in this cell."]}, "run_times": {"this_property": ["r²SCAN+U single point with electric field gradients (18 atoms, 144 k-points, spin-polarised): 22 s on 16 vCPUs (AMD EPYC).", "r²SCAN+U single point (18 atoms, 144 k-points, spin-polarised): 40 s on 16 vCPUs (Intel Xeon).", "Together these used 17 vCPU-minutes."]}}